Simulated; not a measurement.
{"formula": "Co3B7O13I", "space_group": "R3c", "property": "lattice thermal conductivity", "of": {"temperature_K": 600}, "method": {"name": "the phonons' Boltzmann equation with three-phonon, four-phonon and isotope scattering but none by spins, and wave-like tunnelling between branches, on forces from r²SCAN+U", "program": "The DFT code, phono3py 4.13 and FourPhonon 1.3, with our own scripts for the force constants", "known_error": "In our test of r²SCAN near 300 K on 44 crystals that are bonded in three dimensions, it lay typically 13% above single crystals' measured values and 50% above polycrystals', and one in ten was off by a factor of 2. None of those was a metal or a magnet, or held hydrogen."}, "notes": ["The conductivity is a mean over directions, for the perfect lattice as it is at 0 K, whether or not that survives to this temperature.", "The force constants were fitted to the forces in 48 randomly displaced supercells, with Born charges found by perturbation theory with PBEsol+U, on the crystal as relaxed in that, with a U of 3.32 eV on Co.", "The strongest bonds set the cubic forces' share, which says little of a loosely held atom.", "The carriers' medians are weighted by the heat that each mode carries, and that of the free path needn't be the product of the other two. These medians follow whichever modes still carry the heat, so more scattering can raise them.", "Branches are counted from the lowest at each wavevector.", "The phonons' mesh has 225 wavevectors, and a listed mode's share of the heat is that of all its equivalent wavevectors together. The modes nearest Γ also stand for the longer waves that the mesh misses, so their shares, and those of the lowest frequencies, depend on the mesh.", "Tunnelling between branches is in the conductivity, and is left out of the shares of the heat and of the medians.", "The heat capacity and the diffusivity too are the vibrations' alone.", "Wavevectors q are in the reciprocal axes of the conventional cell.", "The values leave out spin–orbit coupling.", "The remaining notes are on the crystal's structure and ground state.", "In our tests on oxides, the gap in r²SCAN with a U missed measured ones by 0.5 eV on average, and was about as often too wide as too narrow.", "With spin–orbit coupling a gap in r²SCAN+U is usually too narrow, so it needn't be nearer the real one than the gap without.", "r²SCAN+U can choose the wrong magnetic order, or give one to a crystal that really has none.", "With a U, an order of the d orbitals can distort a crystal far more than it really does."], "caution": "The crystal's structure or ground state is in some doubt; see the notes after the results.", "structure": {"cell": {"a": 8.583, "c": 21.198}, "sites": [["Co", "18b", 0.0236, 0.5106, 0], ["B", "6a", 0, 0, 0.1014], ["B", "18b", 0.0026, 0.501, 0.2528], ["B", "18b", 0.1015, 0.2042, 0.4754], ["O", "6a", 0, 0, 0.4932], ["O", "18b", 0.0008, 0.1601, 0.6059], ["O", "18b", 0.0225, 0.2188, 0.9163], ["O", "18b", 0.0248, 0.4378, 0.6915], ["O", "18b", 0.0728, 0.3761, 0.134], ["I", "6a", 0, 0, 0.2573]], "relaxed_in": "r²SCAN+U (U = 2.3 eV on Co)", "starting_structure": "a measured one from the Crystallography Open Database"}, "values": {"conductivity_W_per_m_K": 3.7, "conductivity_by_axis_W_per_m_K": {"a": 3.4, "b": 3.4, "c": 4.4}, "isotopically_pure_conductivity_W_per_m_K": 3.7, "conductivity_in_100_nm_grains_W_per_m_K": 3.0, "conductivity_by_axis_within_one_100_nm_grain_W_per_m_K": {"a": 2.9, "b": 2.9, "c": 3.2}, "frequency_below_which_heat_is_carried_in_100_nm_grains_cm-1": {"50%": 113, "90%": 572}, "percent_of_heat_by_the_lowest_three_branches_in_100_nm_grains": 46, "lattice_thermal_diffusivity_mm2_per_s": 1.0, "isochoric_heat_capacity_MJ_per_m3_K": 3.59, "heat_carriers": {"median_free_path_nm": 23, "median_speed_km_per_s": 3.3, "median_lifetime_ps": 8.3, "percent_of_heat_capacity_that_carries_half_the_heat": 0.38}, "frequency_below_which_heat_is_carried_cm-1": {"50%": 70, "90%": 465}, "percent_of_heat_by_frequency_cm-1": {"0 to 100": 61, "100 to 200": 16, "200 to 300": 7, "300 to 400": 5, "400 to 500": 2, "500 to 600": 3, "600 to 700": 1, "700 to 800": 2, "over 800": 4}, "percent_of_heat_by_branch": {"1": 25, "2": 18, "3": 16, "4": 1, "5": 1, "6": 0, "7 to 144": 39}, "modes_that_carry_the_most_heat": [{"branch": 3, "at": "q = (0, 0, 1/3)", "equivalent_wavevectors": 2, "frequency_cm-1": 41, "speed_km_per_s": 7.4, "lifetime_ps": 32, "percent_of_heat": 6.0}, {"branch": 1, "at": "q = (1/5, 0, 0)", "equivalent_wavevectors": 6, "frequency_cm-1": 40, "speed_km_per_s": 4.0, "lifetime_ps": 18, "percent_of_heat": 5.5}, {"branch": 3, "at": "q = (1/5, 0, 0)", "equivalent_wavevectors": 6, "frequency_cm-1": 66, "speed_km_per_s": 4.9, "lifetime_ps": 9.4, "percent_of_heat": 4.4}, {"branch": 1, "at": "q = (0, 0, 1/3)", "equivalent_wavevectors": 2, "frequency_cm-1": 24, "speed_km_per_s": 4.5, "lifetime_ps": 62, "percent_of_heat": 4.3}, {"branch": 2, "at": "q = (0, 0, 1/3)", "equivalent_wavevectors": 2, "frequency_cm-1": 24, "speed_km_per_s": 4.5, "lifetime_ps": 62, "percent_of_heat": 4.3}, {"branch": 1, "at": "q = (1/5, 0, 1/3)", "equivalent_wavevectors": 6, "frequency_cm-1": 47, "speed_km_per_s": 3.9, "lifetime_ps": 14, "percent_of_heat": 3.2}, {"branch": 2, "at": "q = (1/5, 0, 0)", "equivalent_wavevectors": 6, "frequency_cm-1": 44, "speed_km_per_s": 4.4, "lifetime_ps": 8.3, "percent_of_heat": 3.1}, {"branch": 1, "at": "q = (0, 1/5, 1/3)", "equivalent_wavevectors": 6, "frequency_cm-1": 46, "speed_km_per_s": 4.0, "lifetime_ps": 12, "percent_of_heat": 3.0}], "heat_capacity_weighted_anharmonic_linewidth_percent_of_frequency": 2.1, "cubic_forces_at_classical_thermal_displacements_percent_of_harmonic": 14, "four_phonon_percent_of_heat_carrying_phonons_scattering": 11, "tunnelling_percent_of_conductivity": 29}, "ground_state": {"method": "r²SCAN+U", "program": "dft", "energy_above_hull_meV_per_atom": 0, "magnetic_order": "antiferromagnetic"}, "notes_on_the_results": {"notes": ["The forces are those of the antiferromagnetic state that was calculated, at 0 K. Its spins or orbitals then have less symmetry than the crystal, so the fit averages the force constants over their domains, and misses the harmonic forces by 0.9%. Heat that the spins carry is left out, and so is their scattering of phonons. That scattering would lower the lattice's part, above all where the spins are disordered. In our test at 300 K, MnF₂, MnO and MnTe, and NiO and Fe₂O₃ with a U, came out at 0.7 to 1.4 times their measured conductivities, but Cr₂O₃ at 3.4 times.", "The conductivity would be 13% higher without four-phonon scattering, and unchanged in the relaxation-time approximation.", "Our own correction for the longest sound waves, which phono3py's mesh samples poorly, gives 9% of the conductivity.", "The grains' walls are taken to scatter every phonon. The conductivity in grains includes 1.1 W/(m K) of tunnelling, which was calculated again with the walls' scattering added to the modes' widths. The values by axis within one grain include tunnelling.", "Tunnelling isn't calculated again for the mean values without four-phonon scattering and with one isotope of each element, but is held at 1.1 W/(m K).", "By the fitted force constants, the lowest optical mode at Γ is 75 cm⁻¹, moving the atoms mostly perpendicular to c, with 73% of its kinetic energy on I and 24% on Co; and the lowest mode of the waves that double the cell, at q = (0, 0, 3/2), is 73 cm⁻¹, moving the atoms mostly perpendicular to c, with 62% of its kinetic energy on I and 28% on Co. A mode can be low because its atoms are heavy, so these shares needn't show which atom is held most loosely.", "A separate calculation of its harmonic spectrum, by frozen waves, found no imaginary mode at its own wavevectors.", "The remaining notes are on the crystal's structure and ground state.", "The crystal's relaxation began in space group F-43c with 48 atoms in the primitive cell, and didn't keep that symmetry.", "The ground state's band edges weren't searched for again with spin–orbit coupling, so its gap with that may be too wide."]}, "run_times": {"this_property": ["Drawing of randomly displaced supercells: 8 s on 4 vCPUs (AMD EPYC).", "r²SCAN+U single point, 52 runs (spin-polarised): from 44 s (144 atoms, 2 k-points) to 7.9 min (240 atoms, 4 k-points) on 16 vCPUs, summing to 2.7 h.", "PBEsol+U single point, 3 runs (48 atoms, spin-polarised): from 40 s (3×3×3 k-mesh) to 1.9 min (96 k-points) on 16 vCPUs (AMD EPYC), summing to 3.4 min.", "PBEsol+U search for the lowest filling of the orbitals (48 atoms, 9 k-points, spin-polarised, light settings): 4.2 min on 4 vCPUs (AMD EPYC).", "PBEsol+U relaxation (48 atoms, 3×3×3 k-mesh, spin-polarised, 7 steps): 80 s on 16 vCPUs (AMD EPYC).", "PBEsol+U single point with band energies, 3 runs (48 atoms, 96 k-points, spin-polarised): from 2.2 min (bands at 30 k-points) to 3.4 min (bands at 121 k-points) on 16 vCPUs (AMD EPYC), summing to 8.5 min.", "PBEsol+U DFPT permittivity and Born charges with their ground state (48 atoms, 48 k-points, 4×4×4 k-mesh for the field's response in a reduced basis, spin-polarised): 12 min on 32 vCPUs (Intel Xeon).", "phono3py and FourPhonon, phonon Boltzmann transport with three-phonon scattering and randomly sampled four-phonon processes, after a fit of force constants to given forces (48 atoms, 225 three-phonon q-points): 20 min on 16 vCPUs (AMD EPYC).", "Together these used 58 vCPU-hours."]}}